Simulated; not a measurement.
{"formula": "Sc4SbSe2", "space_group": "Cmcm", "property": "Mössbauer parameters", "of": {"nucleus": "121Sb"}, "method": {"name": "r²SCAN", "program": "dft", "known_error": "In our tests its isomer shifts missed 16 measured ones by 0.5 mm/s on average, and its quadrupole couplings missed 83 measured ones of various elements, three of them Sb's, by 10% in the median."}, "notes": ["The parameters are for atoms at rest. Velocities are for the γ ray of 37.13 keV. The coupling is eQVzz, for the ground level's tabulated quadrupole moment Q of −543 mb (Stone, IAEA, INDC(NDS)-0833, 2021).", "The isomer shift is against InSb, from the density at the nucleus by a straight line that is fitted to the measured shifts of 16 sites. In our tests that line put InSb itself at +0.47 mm/s, and not at zero. How well it ranks similar crystals hasn't been tested.", "Spin–orbit coupling is left out, which can move the gradients at and beside Sb. In our tests it moved some heavy elements' by next to nothing, and Bi's in Bi₂Se₃ by over half."], "values": {"sites": {"Sb": {"isomer_shift_mm_per_s": 1.68, "quadrupole_coupling_mm_per_s": -5.03, "Vzz_1e21_V_per_m2": 11.5, "asymmetry": 0.79, "Vzz_axis": "along c"}}}, "structure": {"cell": {"a": 3.904, "b": 12.578, "c": 12.69}, "sites": [["Sc", "4a", 0, 0, 0], ["Sc", "4c", 0, 0.4341, 0.25], ["Sc", "8f", 0, 0.2675, 0.6245], ["Sb", "4c", 0, 0.1036, 0.25], ["Se", "8f", 0, 0.3645, 0.058]], "relaxed_in": "r²SCAN", "starting_structure": "a calculated one from the Alexandria database"}, "ground_state": {"method": "r²SCAN", "program": "dft", "energy_above_hull_meV_per_atom": 65, "magnetic_order": "none"}, "notes_on_the_results": {"notes": ["By Löwdin's projections, Sb's valence shell holds 1.59 s and 4.11 p electrons, of which the p orbital along the axis of Vzz holds 1.37 electrons, and the two across it 1.37 each on average. These counts move charge from anions to cations, so they compare only between sites with like neighbours, and to about 0.03 electron. In our tests an imbalance of under 0.2 electron followed the gradient poorly. In a few test crystals an s electron was worth about −19 mm/s of shift, and a p electron +1."]}, "run_times": {"this_property": ["r²SCAN single point with electric field gradients, 2 runs (14 atoms): 17 s (324 k-points) and 22 s (640 k-points) on 16 vCPUs (AMD EPYC).", "r²SCAN single point (14 atoms, 324 k-points): 20 s on 16 vCPUs (AMD EPYC).", "Together these used 16 vCPU-minutes."]}}